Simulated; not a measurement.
{"material": "amorphous Al₀.₈Sn₀.₂O₁.₆ on GaN", "family": "amorphous insulators on GaN and silicon carbide", "design": {"channel": "GaN", "host": "Al", "guest": "Sn", "share": 0.2, "nitrogen": 0}, "what": "one cell of amorphous Al₀.₈Sn₀.₂O₁.₆", "formula": "Al36Sn9O72", "method": "Quenched from the melt with the learned potential PET-MAD, which also gave the vibrations, and relaxed with its cell in r²SCAN (our DFT code). The gap with vibrations is from one snapshot, so its difference from the gap at rest is noisy. A gap is at Γ. It passes over one filled level for every 20 anions, and up to as many empty ones that are spread over fewer than ten atoms. Our DFT code is version 0.2.0, and VASP is version 6.6.1, in our patched build r10. PET-MAD gives forces in two ways, as the gradient of its energy and by a quicker direct prediction, which needn't agree with it. This cell was quenched with the gradient, and the glasses in the method's own check against measurements with the direct forces. The optical permittivity is from r²SCAN in VASP.", "check_against_measurements": {"summary": "Barriers for holes were compared with 18 photoemission values from three groups, mostly of simple oxides on GaN. A change of insulator within one group's values was 0.63 eV off, against 1.03 eV for predicting no change, but among the metal oxides alone it was hardly better than predicting no change. Barriers for electrons failed the same check (1.6 eV off, no better than no change), and oxynitrides, the interface's own dipole and the other properties are unchecked.", "properties": {"barrier for holes": {"bar": "missed, with an error in a change of 0.63 eV, where 0.5 was allowed and predicting no change gives 1.03", "least_change_taken_as_resolved": "0.65 eV"}}, "failed": {"barrier for electrons": "an error in a change of 1.63 eV, against a bar of 0.50 and 1.60 for predicting no change"}}, "known_limit": "Against 12 measured cases on GaN and SiC, ten of this method's conduction edges were within about 0.8 eV, as often high as low. MgO's was about 3 eV too low, and that of an oxide of Al and Ti 1.5 eV too high. So a change in the barrier for electrons between insulators was no better than predicting none.", "caveats": ["By our own rule, a cell is partly crystallised if its cations' strongest Bragg peak is over half a perfect crystal's. Glassy ones have 0.15 to 0.4 of it, and some lie between.", "The hybrid's gaps of these glasses can miss those of real films by about 2 eV either way. Silica's is 9.9 eV against a measured 8.9 (Afanas'ev and Stesmans, 2000), and MgO's barriers on GaN are 2.3 eV for holes and 0.1 for electrons, against a measured 1.2 and 2.8 (Supardan and colleagues, 2019)."], "quench_ps": 13.8, "partly_crystallised": false, "density_g_cm3": 3.834, "optical_permittivity_zz": 2.965, "gap_ev": {"r2scan": 3.096, "hse06": 4.208, "dielectric_dependent_pbe0": 5.842, "dielectric_dependent_pbe0_with_vibrations": 5.699}, "cations": {"Al": {"anions_around": 4.667, "median_bond_angstrom": 1.824}, "Sn": {"anions_around": 5.556, "median_bond_angstrom": 2.055}}, "largest_force_left_ev_angstrom": 0.043, "structure_from_learned_potential": {"lattice_angstrom": [[11.172, 0.0, 0.0], [0.0, 11.172, 0.0], [0.0, 0.0, 11.172]], "sites_fractional": [["O", 0.1952, 0.7038, 0.2426], ["Al", 0.097, 0.4913, 0.9731], ["O", 0.7673, 0.4434, 0.3785], ["O", 0.0739, 0.7128, 0.6208], ["Al", 0.3785, 0.0831, 0.5205], ["O", 0.9731, 0.3327, 0.2304], ["Sn", 0.9373, 0.7656, 0.5187], ["Sn", 0.8483, 0.4932, 0.5295], ["Al", 0.8062, 0.003, 0.5991], ["O", 0.4425, 0.3543, 0.1859], ["O", 0.3468, 0.5464, 0.8862], ["Al", 0.0462, 0.4323, 0.6927], ["O", 0.0733, 0.893, 0.4679], ["Al", 0.5608, 0.0832, 0.7338], ["O", 0.2849, 0.9347, 0.2359], ["O", 0.5133, 0.0382, 0.5891], ["Al", 0.2896, 0.0249, 0.7619], ["Al", 0.2102, 0.6548, 0.0998], ["O", 0.2011, 0.0323, 0.8845], ["Sn", 0.432, 0.4361, 0.3486], ["O", 0.0074, 0.2691, 0.727], ["O", 0.4001, 0.378, 0.7442], ["O", 0.9238, 0.095, 0.5256], ["O", 0.1259, 0.2296, 0.4783], ["O", 0.7284, 0.0959, 0.698], ["Al", 0.6241, 0.8331, 0.9155], ["O", 0.5086, 0.7213, 0.8733], ["O", 0.6403, 0.9657, 0.285], ["Al", 0.6576, 0.767, 0.6185], ["O", 0.854, 0.5522, 0.1485], ["O", 0.8496, 0.0254, 0.2204], ["Al", 0.798, 0.6114, 0.7681], ["O", 0.2528, 0.3751, 0.3541], ["O", 0.8747, 0.8134, 0.1307], ["O", 0.8918, 0.8862, 0.6653], ["O", 0.3827, 0.4629, 0.5303], ["O", 0.7772, 0.3172, 0.5637], ["Al", 0.7834, 0.8672, 0.2591], ["Al", 0.2434, 0.3409, 0.5118], ["O", 0.4456, 0.1023, 0.1009], ["O", 0.6122, 0.5198, 0.2337], ["Sn", 0.1157, 0.2667, 0.2985], ["Al", 0.7759, 0.5794, 0.2889], ["Al", 0.3976, 0.6333, 0.5385], ["O", 0.4639, 0.7934, 0.2728], ["Al", 0.3776, 0.4751, 0.0271], ["Al", 0.1723, 0.0306, 0.198], ["Sn", 0.3393, 0.7188, 0.8387], ["O", 0.6886, 0.906, 0.5392], ["O", 0.0523, 0.6281, 0.0401], ["O", 0.4043, 0.1279, 0.7794], ["O", 0.5418, 0.4611, 0.0078], ["Al", 0.7118, 0.113, 0.2409], ["O", 0.5335, 0.6915, 0.5795], ["O", 0.0703, 0.0854, 0.3052], ["Al", 0.2804, 0.4835, 0.7501], ["Al", 0.3202, 0.7393, 0.3205], ["O", 0.6634, 0.6849, 0.0177], ["O", 0.7513, 0.3476, 0.0648], ["O", 0.3114, 0.6288, 0.6809], ["O", 0.4044, 0.606, 0.3679], ["Al", 0.8596, 0.8401, 0.8232], ["Al", 0.5599, 0.0499, 0.995], ["O", 0.1291, 0.4851, 0.8222], ["Al", 0.5996, 0.0119, 0.45], ["Al", 0.4486, 0.2675, 0.846], ["O", 0.6733, 0.5286, 0.7982], ["O", 0.9058, 0.5074, 0.7066], ["O", 0.6883, 0.1031, 0.0787], ["O", 0.7693, 0.9157, 0.9352], ["Sn", 0.4593, 0.961, 0.2171], ["O", 0.7067, 0.7811, 0.7718], ["Sn", 0.5568, 0.6843, 0.1655], ["O", 0.7912, 0.2897, 0.8356], ["Al", 0.4678, 0.3398, 0.6011], ["Al", 0.7347, 0.2178, 0.9721], ["O", 0.5708, 0.2563, 0.6923], ["O", 0.8946, 0.1487, 0.9713], ["O", 0.2297, 0.7742, 0.9749], ["O", 0.3128, 0.7672, 0.4784], ["O", 0.5805, 0.1972, 0.9141], ["Al", 0.1376, 0.9094, 0.9512], ["O", 0.5469, 0.8962, 0.0629], ["Al", 0.5887, 0.5812, 0.9134], ["Al", 0.6118, 0.386, 0.1414], ["O", 0.8755, 0.6854, 0.8867], ["Al", 0.8999, 0.6769, 0.0488], ["O", 0.5586, 0.9721, 0.8515], ["Al", 0.6936, 0.2969, 0.4111], ["O", 0.3591, 0.2362, 0.5397], ["O", 0.9946, 0.3948, 0.5317], ["O", 0.7071, 0.7247, 0.2728], ["O", 0.4502, 0.0434, 0.3825], ["Al", 0.8923, 0.3992, 0.1149], ["O", 0.8685, 0.8852, 0.3952], ["O", 0.2557, 0.0194, 0.5995], ["Al", 0.7261, 0.257, 0.6989], ["O", 0.704, 0.1323, 0.4184], ["O", 0.3605, 0.3106, 0.9745], ["O", 0.6606, 0.268, 0.2523], ["O", 0.395, 0.6218, 0.1068], ["Sn", 0.1966, 0.84, 0.5865], ["O", 0.2202, 0.4881, 0.0721], ["O", 0.7879, 0.6642, 0.6023], ["Al", 0.9795, 0.0035, 0.4021], ["O", 0.2905, 0.8617, 0.7441], ["O", 0.5512, 0.3483, 0.4564], ["Al", 0.9904, 0.237, 0.5663], ["O", 0.9831, 0.3801, 0.981], ["O", 0.0817, 0.9702, 0.0887], ["O", 0.191, 0.4146, 0.635], ["Al", 0.9428, 0.2645, 0.8728], ["O", 0.2264, 0.1851, 0.1764], ["Sn", 0.9001, 0.98, 0.0452], ["Al", 0.3612, 0.2339, 0.1103], ["O", 0.8976, 0.6253, 0.4058], ["O", 0.9904, 0.8951, 0.8983]]}, "structure_after_r2scan": {"lattice_angstrom": [[11.463, 0.07, -0.158], [0.07, 10.936, 0.068], [-0.158, 0.068, 11.032]], "sites_fractional": [["O", 0.198, 0.7076, 0.2394], ["Al", 0.0991, 0.4888, 0.9749], ["O", 0.7699, 0.4393, 0.3739], ["O", 0.0777, 0.7145, 0.6276], ["Al", 0.377, 0.0814, 0.5154], ["O", 0.9756, 0.328, 0.2309], ["Sn", 0.9377, 0.7642, 0.5263], ["Sn", 0.8449, 0.4893, 0.5324], ["Al", 0.8021, 0.0045, 0.585], ["O", 0.4378, 0.3594, 0.1824], ["O", 0.3413, 0.5474, 0.8865], ["Al", 0.0468, 0.4277, 0.6949], ["O", 0.0657, 0.8896, 0.4618], ["Al", 0.559, 0.0795, 0.7304], ["O", 0.2936, 0.9277, 0.2398], ["O", 0.5074, 0.0311, 0.588], ["Al", 0.2866, 0.0301, 0.7574], ["Al", 0.2106, 0.6567, 0.0968], ["O", 0.1903, 0.0361, 0.8712], ["Sn", 0.4208, 0.4387, 0.3452], ["O", 0.0134, 0.2601, 0.7336], ["O", 0.4, 0.3812, 0.742], ["O", 0.9249, 0.0969, 0.5196], ["O", 0.1322, 0.2299, 0.4795], ["O", 0.7242, 0.0925, 0.6913], ["Al", 0.6289, 0.8292, 0.9136], ["O", 0.5094, 0.72, 0.8658], ["O", 0.6431, 0.969, 0.2866], ["Al", 0.6551, 0.7615, 0.6177], ["O", 0.8595, 0.5543, 0.1496], ["O", 0.857, 0.03, 0.2379], ["Al", 0.8004, 0.6053, 0.7719], ["O", 0.2483, 0.3774, 0.3493], ["O", 0.8786, 0.8148, 0.1406], ["O", 0.8865, 0.8864, 0.6647], ["O", 0.3745, 0.4641, 0.5275], ["O", 0.7545, 0.3321, 0.5694], ["Al", 0.7821, 0.8668, 0.2664], ["Al", 0.2449, 0.3451, 0.511], ["O", 0.4503, 0.1028, 0.0977], ["O", 0.618, 0.5235, 0.2271], ["Sn", 0.1192, 0.2622, 0.2969], ["Al", 0.7757, 0.5781, 0.2856], ["Al", 0.3958, 0.6373, 0.536], ["O", 0.4715, 0.7944, 0.2781], ["Al", 0.3792, 0.4752, 0.0289], ["Al", 0.1774, 0.0227, 0.2005], ["Sn", 0.3415, 0.7215, 0.8388], ["O", 0.6821, 0.902, 0.538], ["O", 0.0557, 0.6292, 0.04], ["O", 0.4053, 0.1246, 0.7832], ["O", 0.5397, 0.4583, 0.0033], ["Al", 0.7146, 0.1142, 0.2473], ["O", 0.533, 0.6852, 0.579], ["O", 0.0782, 0.0796, 0.305], ["Al", 0.2771, 0.485, 0.7483], ["Al", 0.3215, 0.7542, 0.3129], ["O", 0.6624, 0.6842, 0.0146], ["O", 0.753, 0.3491, 0.0692], ["O", 0.3105, 0.6328, 0.6768], ["O", 0.3997, 0.6113, 0.3653], ["Al", 0.8553, 0.8427, 0.8232], ["Al", 0.5666, 0.0505, 0.9971], ["O", 0.1322, 0.4797, 0.8241], ["Al", 0.5959, 0.0124, 0.4519], ["Al", 0.4503, 0.2682, 0.847], ["O", 0.6785, 0.5226, 0.8008], ["O", 0.9106, 0.5055, 0.7117], ["O", 0.696, 0.0983, 0.0829], ["O", 0.7713, 0.9155, 0.9394], ["Sn", 0.4645, 0.9629, 0.2172], ["O", 0.706, 0.7802, 0.7723], ["Sn", 0.5582, 0.6903, 0.1612], ["O", 0.7933, 0.2835, 0.8356], ["Al", 0.466, 0.3421, 0.5995], ["Al", 0.7372, 0.2182, 0.9754], ["O", 0.5663, 0.2526, 0.6944], ["O", 0.8966, 0.1508, 0.9832], ["O", 0.2281, 0.7771, 0.9699], ["O", 0.3141, 0.7773, 0.4747], ["O", 0.5833, 0.2032, 0.9213], ["Al", 0.1326, 0.9122, 0.9443], ["O", 0.5498, 0.8911, 0.0662], ["Al", 0.5913, 0.5785, 0.9098], ["Al", 0.6133, 0.3874, 0.1394], ["O", 0.8746, 0.6847, 0.8905], ["Al", 0.9082, 0.6782, 0.0523], ["O", 0.565, 0.9729, 0.8539], ["Al", 0.6857, 0.3022, 0.4143], ["O", 0.3604, 0.237, 0.537], ["O", 0.9849, 0.3836, 0.5371], ["O", 0.7082, 0.7262, 0.2718], ["O", 0.4528, 0.0524, 0.3773], ["Al", 0.894, 0.3988, 0.115], ["O", 0.8589, 0.887, 0.408], ["O", 0.2541, 0.0234, 0.5913], ["Al", 0.7191, 0.2557, 0.7005], ["O", 0.7024, 0.1327, 0.4294], ["O", 0.3595, 0.3095, 0.9711], ["O", 0.6532, 0.2662, 0.2534], ["O", 0.3987, 0.626, 0.1045], ["Sn", 0.1948, 0.8404, 0.5807], ["O", 0.2243, 0.4878, 0.0731], ["O", 0.7845, 0.6594, 0.605], ["Al", 0.9697, 0.0043, 0.3881], ["O", 0.2934, 0.8657, 0.7402], ["O", 0.5448, 0.3545, 0.4534], ["Al", 0.0053, 0.2258, 0.5699], ["O", 0.9823, 0.3819, 0.9813], ["O", 0.0857, 0.9687, 0.0875], ["O", 0.186, 0.4178, 0.6314], ["Al", 0.9429, 0.2615, 0.875], ["O", 0.2329, 0.1792, 0.1778], ["Sn", 0.9036, 0.9787, 0.0503], ["Al", 0.3605, 0.2332, 0.1094], ["O", 0.8974, 0.6237, 0.4108], ["O", 0.9855, 0.896, 0.8999]]}, "run_times": ["r²SCAN and HSE06 on the channel's crystal in our DFT code (4 atoms): 11 s on 16 vCPUs (Intel Xeon).", "melt and quench of the insulator on the channel with PET-MAD, 10 runs (307 atoms): 689 to 3,049 s each on 16 vCPUs (AMD EPYC, Intel Xeon).", "r²SCAN relaxation of the stack in our DFT code, 10 runs (397 atoms): 289 to 475 s each on 16 vCPUs (AMD EPYC, Intel Xeon).", "melt, quench and vibrations of the glass with PET-MAD, on its energy's gradient, 6 runs (117 atoms): 5,423 to 5,804 s each on 4 vCPUs (AMD EPYC).", "r²SCAN relaxation of the glass in our DFT code, 6 runs (117 atoms): 84 to 351 s each on 16 vCPUs (AMD EPYC, Intel Xeon).", "levels of the glass in our DFT code, once with HSE06 and twice with dielectric-dependent PBE0, 6 runs (117 atoms): 170 to 510 s each on 16 vCPUs (AMD EPYC, Intel Xeon)."]}